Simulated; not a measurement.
{"formula": "Ca2AuSn", "space_group": "P4/mmm", "property": "orbital make-up of the electronic states", "method": {"name": "r²SCAN, with Löwdin's projections of the states", "program": "our DFT code", "known_error": "In our tests on 61 crystals, our DFT code and VASP agreed within 0.05 eV on a centre and 1 point on a share nine times in ten, but another choice of orbitals often changes a share by 10 to 60% of itself, and typically moves a centre by 0.1 eV, or by 0.3 for an early metal's d and 0.7 for a metal's p."}, "notes": ["Our DFT code projects the states on free atoms' orbitals, made orthogonal by Löwdin's method, and our own script averages over energy, so counts and shares are approximate.", "A shell's centre is the mean energy of the middle 80% of its filled states, over all its element's atoms, and its marks are the means around their 10% and 90% points. Its count includes its share of the bonds, so a formally empty shell has one too.", "Energies are from the Fermi level, and states are counted down to −12 eV, or −17 for Sn 5s and Sn 5p. A shell may have gaps between its marks, so its centre is a mean and needn't be a level. Weight in a distant band can pull a mark far out, and the centre too.", "Densities of states are of both spins, and are converged to about 5%, except beside narrow peaks and in dips. Those at the Fermi level are averaged over about 0.1 eV, so beside a steep edge they take in its tail.", "The rest of the states lies in shells that aren't named, such as most elements' outer s, or in no orbital, as between the atoms. Most metals' empty p shells aren't projected on, so their neighbours' counts and shares take in part of that weight.", "The empty d shell of Ca is projected on for the shares, and not for the counts.", "The d shell of Ca is wide enough to take in part of the neighbours' states, so its weight at the Fermi level can be too high.", "These states are calculated without spin–orbit coupling, which would split Au 5d and Sn 5p."], "caution": "The crystal's structure or ground state is in some doubt; see the notes after the results.", "structure": {"cell": {"a": 3.586, "c": 8.003}, "sites": [["Ca", "2g", 0, 0, 0.2268], ["Au", "1c", 0.5, 0.5, 0], ["Sn", "1d", 0.5, 0.5, 0.5]], "relaxed_in": "r²SCAN", "starting_structure": "a calculated one from the Alexandria database"}, "values": {"filled_shells": {"Au 5d": {"electrons_per_atom": 9.8, "centre_eV": -4.69, "lower_mark_eV": -5.1, "upper_mark_eV": -4.2}, "Sn 5s": {"electrons_per_atom": 1.7, "centre_eV": -7.03, "lower_mark_eV": -8.4, "upper_mark_eV": -3.6}, "Sn 5p": {"electrons_per_atom": 3.5, "centre_eV": -1.86, "lower_mark_eV": -4.3, "upper_mark_eV": -0.6}}, "states_at_the_fermi_level_per_eV_per_atom": 0.42, "mean_states_per_eV_per_atom_in_ranges_from_the_fermi_level": {"−1.5 to 0 eV": 0.45, "−0.3 to 0 eV": 0.38, "0 to 0.3 eV": 0.4, "0 to 1.5 eV": 0.41}, "shares_at_the_fermi_level_percent": {"Ca 3d": 44, "Sn 5p": 24, "Sn 5s": 3, "Au 5d": 2, "the rest": 28}, "states_at_the_fermi_level_per_eV_per_atom_of_its_element": {"Ca 3d": 0.37, "Au 5d": 0.035, "Sn 5s": 0.045, "Sn 5p": 0.4}}, "ground_state": {"method": "r²SCAN", "program": "our DFT code", "energy_above_hull_meV_per_atom": 34, "magnetic_order": "none"}, "notes_on_the_results": {"notes": ["Within 1.5 eV of the Fermi level the density of states, per eV and atom and averaged over about 0.1 eV, is highest (0.56) at −1.45 eV. Within 1.5 eV of the Fermi level it is lowest (0.34) at +0.60 eV.", "The remaining notes are on the crystal's structure and ground state.", "Learned potentials relaxed some other structures of this formula and put them higher, and DFT didn't calculate them, so one may still be lower."]}, "run_times": {"this_property": ["Our DFT code, r²SCAN single point with density of states, 2 runs (4 atoms, 500 k-points, 2,592-point k-mesh for the density of states): 23 to 24 s each on 4 vCPUs (AMD EPYC).", "Of these, the runs added for the analysis of the shells (methods run: r²SCAN) used 92 vCPU-seconds.", "Of these, the runs added for the analysis of the Fermi level (methods run: r²SCAN) used 96 vCPU-seconds.", "A calculation may also rest on runs that weren't added for it."]}}